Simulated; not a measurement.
{"title": "Electromigration: the electrons' wind on dissolved Mg as it jumps into a vacancy of Nb", "method": "Plane-wave PAW DFT, at 570 eV with a Fermi–Dirac smearing of 0.1 eV and no spin–orbit coupling, in a cell of 64 sites at the cold lattice. r²SCAN relaxed this named jump's ends, from shaken starts, and its path, by a nudged elastic band of five images, and searched its start and top for lower electronic states. Other routes through the crystal weren't searched here. On a spline through that band, and with no further relaxation, 9 images (half of them by symmetry) gave self-consistent Hamiltonians on 5×5×5 k-points, which the program projected on s, p and d orbitals on 2×2×2. The highest energy is that of a parabola through the top three. The wind is from our own script, and not from that program. It sets each Hamiltonian into the infinite crystal, solves for the scattered waves at the Fermi level (broadened by 0.06 eV) to all orders, fills them as a current would with one relaxation time for all, and sums their work on the atom and its yielding neighbours. Between images it interpolates the Hamiltonians by a cubic, and takes more points of that wherever the force peaks. PBEsol, RPBE and LAK take the same path, scaled to each one's own volume of the crystal, and start from the same spin state. This is a jump in the bulk, whereas atoms in a thin line mostly move along its boundaries and faces. LAK's energies aren't given.", "our tests": "From cells of 64 sites to ones of 108 or 125, r²SCAN's K changed by 1 to 11% for the own atoms of Al, Cu and Mo, by 9 µΩ·cm (over half of a value near zero) for Rh's, and by 40% for Ni in NiAl. From about 100 sites to twice as many, it changed by 7% for that jump and by 4% for one of Al in CuAl2. Twice as many images changed it by 2% or less for Mn in Cu and Nb in Al3Nb, by 3 and 12 µΩ·cm (17% and nearly all, of values near zero) for Ir in IrAl and Rh in RhSi, and by 6 to 48% for Co in Cu, Rh, Ir, W and Co2Si, whose electronic state seems to switch on the way. A band of 11 images changed it by at most 5% in five crooked jumps, and twice the broadening raised Mo's by 11%. On unrelaxed jumps in PBEsol, a rough second route through the program's own linear response gave the force at the top within about 15% in Cu and Al and 35% in Mo. The single relaxation time is untested, and matters most where electrons and holes nearly cancel.", "lab check": "This method missed its lab check. Against 14 firmly measured effective charges times resistivities, nearly all in noble or simple metals, the main method had the wrong sign in 1 (sodium, whose cold cell distorted), and erred by a factor of 1.7 on average, with a wrong sign counted as tenfold. Against 14 less certain ones it had the wrong sign in 4, and the factor was 3.3. In transition metals its sign was wrong in 3 of 4. Most measurements include the direct force, and laboratories differ severalfold. We found none for Ru, Mo, Rh, Ir, W or a compound.", "host": {"formula": "Nb", "structure": "bcc", "space group": "Im-3m (229)", "a, b and c in r²SCAN, Å": [3.304, 3.304, 3.304]}, "jump": {"sites": "from the Nb site to another", "length, Å": 2.86, "in units of a, b and c": [0.5, 0.5, 0.5]}, "result": {"about": "K is the current's work over the whole jump, divided by the jump's length, the charge e and the current density. It's negative where the atom is pushed along the electrons' flow, towards the anode, and K over the metal's resistivity is the wind's part of this jump's effective charge Z*. The field's direct force isn't in it. An element's measured Z* combines all the jumps that carry it through the crystal, and a solute's also has the flow of vacancies around it.", "the wind's coefficient K, in µΩ·cm, for a current along the jump": {"r²SCAN": 51, "PBEsol": 50, "RPBE": 53, "LAK": 53}, "K with the Fermi level 0.05 eV lower and higher, in r²SCAN": [51, 51], "direction": "As calculated, with the current along the jump, the wind pushes it against the electrons' flow in each method, and their range is 6% of their mean. K's real sign may be the opposite, since this method often had the wrong sign against the few, uncertain measurements in transition metals.", "the size of its mean force at 10 MA/cm², in r²SCAN, eV/µm": 0.051, "the highest energy over the start, with no current, eV": {"r²SCAN": 0.6, "PBEsol": 0.51, "RPBE": 0.51}, "rates": {"about": "The common logarithm of (kT/h) exp(−E/kT), per second, for this jump once the vacancy is there, with the highest energy as E. The prefactor is assumed, so it may be a power of ten or two off. In our tests, larger cells changed such barriers by up to 7%, or by up to about 2.5 powers of ten at 105 °C.", "105 °C": {"r²SCAN": 4.9, "PBEsol": 6.1, "RPBE": 6.1}, "400 °C": {"r²SCAN": 8.7, "PBEsol": 9.3, "RPBE": 9.3}}}, "along the path, in r²SCAN": {"the atom's progress along the jump at each image, Å": [0.12, 0.4, 0.72, 1.08, 1.43, 1.79, 2.14, 2.47, 2.74], "energy at each image, eV": [0.0, 0.1, 0.31, 0.52, 0.6, 0.52, 0.31, 0.1, 0.0], "K in each stretch between images, µΩ·cm": [84, 75, 47, 23, 23, 47, 74, 84], "its nearest atoms in r²SCAN, Å": {"at the start": ["1 Nb at 2.93", "5 Nb at 2.94", "1 Nb at 3.04", "3 Nb at 3.17", "2 Nb at 3.35", "1 Nb at 3.36"], "at the top": ["6 Nb at 2.87"]}, "the whole defect's resistivity, µΩ·cm per at.%": {"by our script, with Ziman's formula, along the jump": {"at the start": 8.43, "at the middle image": 8.87}, "at the start, as a mean over directions": {"by that formula": 8.75, "by the program's own solver, in r²SCAN": 8.61}}}, "series": ["The electrons' wind on dissolved Mg in conductors for wiring", "The electrons' wind on atoms that jump 2.86 Å into a vacancy of Nb"], "structures, in r²SCAN": {"crystal": {"primitive vectors, Å": [[-1.6522, 1.6522, 1.6522], [1.6522, -1.6522, 1.6522], [1.6522, 1.6522, -1.6522]], "atoms, Å": ["Nb 0 0 0"], "supercell, in primitive vectors": [[4, 0, 0], [0, 4, 0], [0, 0, 4]]}, "the jump's two sites, Å": [[0.0, 0.0, 0.0], [1.6522, 1.6522, 1.6522]], "the atom and its nearest at the start, from its first site": ["Mg 0.067 0.069 0.069", "Nb 1.689 -1.761 1.692", "Nb 1.689 1.688 -1.766", "Nb -1.766 1.69 1.692", "Nb -1.67 -1.668 1.688", "Nb -1.669 1.685 -1.673", "Nb 1.687 -1.666 -1.671", "Nb -1.685 -1.683 -1.685", "Nb 0.071 3.236 0.072", "Nb 3.235 0.071 0.076", "Nb 0.067 0.068 3.24", "Nb -3.284 -0.003 -0.005", "Nb -0.002 -3.284 -0.003", "Nb -0.004 -0.004 -3.289", "Nb 0.037 3.245 3.247", "Nb 3.249 3.248 0.036", "Nb 3.249 0.036 3.25"], "the atom and its nearest at the top, from its first site": ["Mg 0.826 0.826 0.826", "Nb 1.663 -1.784 1.664", "Nb -0.011 3.436 -0.012", "Nb 3.439 -0.011 -0.011", "Nb -1.787 1.663 1.663", "Nb 1.667 1.664 -1.788", "Nb -0.015 -0.012 3.441", "Nb 0.013 3.203 3.204", "Nb 1.639 -1.551 -1.552", "Nb -1.553 1.636 -1.553", "Nb 3.205 0.016 3.205", "Nb 3.209 3.206 0.014", "Nb -1.556 -1.554 1.638", "Nb 3.232 3.23 3.224", "Nb -1.58 -1.578 -1.572", "Nb 1.622 4.97 1.623", "Nb 1.626 1.624 4.969", "Nb 0.03 -3.317 0.03", "Nb 0.026 0.028 -3.317", "Nb -3.32 0.03 0.028", "Nb 4.972 1.622 1.624"]}, "run_times": ["r²SCAN relaxation of the perfect crystal (1 atoms): 4 s on 8 vCPUs (AMD EPYC).", "r²SCAN relaxations and nudged elastic band in the DFT code (63 atoms): 6,917 s on 16 vCPUs (AMD EPYC 9755).", "r²SCAN single points along a jump, with their models in local orbitals, in the DFT code (63 atoms): 896 s on 16 vCPUs (Intel Xeon 6975P-C).", "PBEsol stresses of the perfect crystal, for its volume, in the DFT code (1 atoms): 7 s on 8 vCPUs (AMD EPYC).", "PBEsol single points along a jump, with their models in local orbitals, in the DFT code (63 atoms): 1,977 s on 16 vCPUs (Intel Xeon Platinum 8488C).", "RPBE stresses of the perfect crystal, for its volume, in the DFT code (1 atoms): 7 s on 8 vCPUs (AMD EPYC).", "RPBE single points along a jump, with their models in local orbitals, in the DFT code (63 atoms): 1,243 s on 16 vCPUs (AMD EPYC 9755).", "LAK stresses of the perfect crystal, for its volume, in the DFT code (1 atoms): 10 s on 8 vCPUs (AMD EPYC).", "LAK single points along a jump, with their models in local orbitals, in the DFT code (63 atoms): 1,009 s on 16 vCPUs (Intel Xeon 6975P-C).", "r²SCAN residual resistivity in the DFT code (63 atoms): 103 s on 16 vCPUs (AMD EPYC)."]}